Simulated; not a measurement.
{"material": "Rh₃Se₈ on 3C-SiC(001)", "family": "contacts to silicon carbide", "design": {"semiconductor": "3C-SiC", "face": "(001)", "contact": "Rh3Se8"}, "name": "Rh₃Se₈ on 3C-SiC(001)", "semiconductor": "3C-SiC", "semiconductor_face": "(001)", "contact": "Rh3Se8", "contact_structure": "relaxed from COD 9008145", "contact_space_group": "R-3", "spin": "none, so any magnetic order is left out", "terminating_element": null, "segregated_element": null, "method": "Periodic cells of alternating semiconductor and contact, each with two interfaces and its own orientation of the contact, which takes the strain. The learned potential PET-MAD chose each cell's endings and arrangement. Our DFT code then relaxed all but the semiconductor's middle in r²SCAN (PAW, 480 eV). A barrier joins r²SCAN's Fermi level to the bulk's HSE06 band edges through the electrostatic potential in that middle, with spin–orbit coupling in the valence edge. It and the interface energy are means of the cell's two interfaces. The interface energy is against the bulk semiconductor and the strained contact, whose strain energy is the learned potential's, at the chemical potentials given, which are in the middle of any range that is left free, and against the pure element for any added atoms. That with no reservoir has each cell at the potentials that favour it least, of those that the two crystals allow. A relaxation has settled once its forces are under 0.12 eV/Å and the next step promises under 0.03 eV, or once they are under 0.35 eV/Å and two steps have gained under 0.03 eV.", "check_against_measurements": {"summary": "This method failed its comparison with measurements on such contacts. Against 8 published barriers of cleanly laid or reacted contacts on bare 6H-SiC, it was 0.39 eV off (root mean square), and 0.18 eV too high on average. Seven more, on oxygen-covered 3C-SiC, were 0.71 eV too low. Over all 15, the difference between two contacts was 0.51 eV off, which is worse than the 0.41 eV of predicting none, and had the right sign in only 12 of 23 pairs that differ by 0.2 eV or more. Most compounds, and interface energies, are unchecked. The calculated gaps are 0.11 to 0.14 eV under the measured ones in Hara's thesis (Kyoto University). So these values are this method's, and aren't known to be a real contact's.", "properties": {}}, "notes": ["with one cell, the barrier is that of the arrangement found, and another search could give a different one", "every interface is clean and at 0 K; the search lets the outer 3 to 4 Å of each crystal mix, which for a reactive metal can take up most or all of the contact, as that may be only 11 Å thick", "the search is short and can miss the lowest arrangement, and the barriers have no image lowering or band bending", "the k-mesh is shifted to leave out the zone's centre, so states at a band's very edge aren't sampled; a negative barrier means that the Fermi level lies in the band, and its size is rough", "VASP supplied the band edges' small steps from the k-mesh to the true extrema, and the spin–orbit shift"], "caution": "Some of these results are doubtful; see the notes after them.", "electron_barrier_eV": -0.1, "hole_barrier_eV": 2.32, "hse06_band_gap_eV": 2.22, "interface_energy_J_per_m2": 1.32, "interface_energy_with_no_reservoir_J_per_m2": 1.8, "values_are": "means over the cells", "cells_without_a_result": 0, "barrier_standard_error_eV": 0.27, "barrier_standard_error_is": "from the 0.27 eV by which such a contact's cells usually scatter", "chemical_potentials_against_the_elements_eV": {"Si": -0.36, "C": -0.36, "Rh": -0.84, "Se": -0.31}, "cells": [{"contact_face": "(10-11)", "contact_strains_percent": [2.9, 1.6], "area_angstrom2": 37.9, "formula": "C36Rh8Se24Si40", "electron_barrier_eV": -0.1, "hole_barrier_eV": 2.32, "interface_energy_J_per_m2": 1.32, "k_mesh": [4, 4, 1], "largest_force_eV_per_angstrom": 0.11, "relaxation_settled": true, "thickest_mixed_layer_angstrom": 0.0, "contact_atoms": 32, "contact_atoms_over_3.6_angstrom_from_the_semiconductors": 28, "structure_from_the_learned_potential": {"lattice_angstrom": [[6.157, 0.0, 0.0], [0.0, 6.157, 0.0], [3.051, -2.265, 39.673]], "species": ["Se", "Se", "Rh", "Rh", "Se", "Se", "Se", "Se", "Si", "Si", "Si", "Si", "C", "C", "C", "C", "Si", "Si", "Si", "Si", "C", "C", "C", "C", "Si", "Si", "Si", "Si", "C", "C", "C", "C", "Si", "Si", "Si", "Si", "C", "C", "C", "C", "Si", "Si", "Si", "Si", "C", "C", "C", "C", "Si", "Si", "Si", "Si", "C", "C", "C", "C", "Si", "Si", "Si", "Si", "C", "C", "C", "C", "Si", "Si", "Si", "Si", "C", "C", "C", "C", "Si", "Si", "Si", "Si", "C", "C", "C", "C", "Si", "Si", "Si", "Si", "Se", "Se", "Se", "Se", "Rh", "Rh", "Se", "Se", "Se", "Se", "Rh", "Se", "Se", "Se", "Se", "Rh", "Rh", "Se", "Se", "Se", "Se", "Rh", "Se", "Se"], "cartesian_positions_angstrom": [[2.334, 0.339, -15.138], [0.728, 3.407, -15.12], [6.067, 1.058, -14.515], [3.109, 4.076, -14.502], [5.463, 4.853, -13.855], [3.771, 1.801, -13.836], [2.997, 4.73, -11.869], [0.081, 1.653, -11.864], [4.901, 4.621, -10.339], [4.335, 1.542, -10.338], [1.853, 1.542, -10.313], [1.223, 4.62, -10.316], [4.616, 3.083, -9.279], [4.615, 6.16, -9.278], [1.538, 3.082, -9.262], [1.538, 0.003, -9.263], [3.078, 3.109, -8.167], [6.155, 3.056, -8.168], [3.078, 6.133, -8.167], [6.155, 0.031, -8.168], [3.078, 1.542, -7.102], [6.155, 4.622, -7.102], [6.151, 1.543, -7.072], [3.08, 4.621, -7.07], [1.542, 1.542, -5.99], [1.533, 4.62, -5.988], [4.61, 1.541, -5.986], [4.623, 4.619, -5.986], [1.539, 0.002, -4.905], [1.539, 3.08, -4.905], [4.618, 0.002, -4.903], [4.617, 3.08, -4.903], [3.079, 3.079, -3.81], [3.079, 0.0, -3.81], [6.157, 3.079, -3.81], [6.157, 0.0, -3.81], [3.079, 4.618, -2.721], [3.079, 1.539, -2.721], [6.157, 4.618, -2.721], [6.157, 1.539, -2.721], [4.618, 1.539, -1.633], [4.618, 4.618, -1.633], [1.539, 1.539, -1.633], [1.539, 4.618, -1.633], [4.618, 3.079, -0.544], [4.618, 0.0, -0.544], [1.539, 3.079, -0.544], [1.539, 0.0, -0.544], [0.0, 0.0, 0.544], [0.0, 3.079, 0.544], [3.079, 0.0, 0.544], [3.079, 3.079, 0.544], [0.0, 1.539, 1.633], [0.0, 4.618, 1.633], [3.079, 1.539, 1.633], [3.079, 4.618, 1.633], [1.539, 4.618, 2.721], [1.539, 1.539, 2.721], [4.618, 4.618, 2.721], [4.618, 1.539, 2.721], [1.539, 0.0, 3.81], [1.539, 3.079, 3.81], [4.618, 0.0, 3.81], [4.618, 3.079, 3.81], [3.082, 3.071, 4.894], [3.082, 0.003, 4.893], [6.155, 3.082, 4.894], [6.155, -0.008, 4.894], [3.086, 4.616, 5.978], [6.15, 1.537, 5.978], [6.155, 4.615, 6.008], [3.081, 1.536, 6.007], [1.569, 4.614, 7.064], [1.511, 1.536, 7.063], [4.594, 4.612, 7.084], [4.642, 1.534, 7.084], [1.537, -0.001, 8.158], [1.543, 3.077, 8.159], [4.618, 6.152, 8.197], [4.619, 3.074, 8.198], [0.01, 5.842, 9.228], [3.07, 2.76, 9.23], [3.067, 0.292, 9.232], [0.013, 3.369, 9.232], [0.284, 1.542, 10.754], [2.796, 4.626, 10.756], [5.442, 4.328, 12.664], [3.761, 1.272, 12.683], [6.099, 2.033, 13.336], [3.153, 5.048, 13.344], [2.328, 2.697, 13.956], [0.731, 5.77, 13.976], [5.47, 2.656, 15.602], [3.772, 5.693, 15.609], [6.134, 5.01, 16.288], [2.333, 4.328, 16.962], [0.662, 1.211, 16.957], [5.394, 4.266, 18.551], [3.772, 1.215, 18.597], [3.055, 5.002, 19.255], [6.132, 1.926, 19.256], [2.337, 2.633, 19.914], [0.72, 5.744, 19.958], [5.445, 2.645, 21.556], [3.779, 5.679, 21.545], [6.137, 5.001, 22.225], [2.339, 4.313, 22.896], [0.638, 1.198, 22.908]]}, "structure_relaxed_in_r2scan": {"lattice_angstrom": [[6.157, 0.0, 0.0], [0.0, 6.157, 0.0], [3.034, -2.292, 39.805]], "species": ["Se", "Se", "Rh", "Rh", "Se", "Se", "Se", "Se", "Si", "Si", "Si", "Si", "C", "C", "C", "C", "Si", "Si", "Si", "Si", "C", "C", "C", "C", "Si", "Si", "Si", "Si", "C", "C", "C", "C", "Si", "Si", "Si", "Si", "C", "C", "C", "C", "Si", "Si", "Si", "Si", "C", "C", "C", "C", "Si", "Si", "Si", "Si", "C", "C", "C", "C", "Si", "Si", "Si", "Si", "C", "C", "C", "C", "Si", "Si", "Si", "Si", "C", "C", "C", "C", "Si", "Si", "Si", "Si", "C", "C", "C", "C", "Si", "Si", "Si", "Si", "Se", "Se", "Se", "Se", "Rh", "Rh", "Se", "Se", "Se", "Se", "Rh", "Se", "Se", "Se", "Se", "Rh", "Rh", "Se", "Se", "Se", "Se", "Rh", "Se", "Se"], "cartesian_positions_angstrom": [[2.323, 0.315, -15.185], [0.72, 3.357, -15.135], [6.087, 1.028, -14.593], [3.083, 4.076, -14.558], [5.452, 4.851, -13.944], [3.765, 1.787, -13.888], [2.98, 4.721, -11.919], [0.096, 1.619, -11.903], [4.876, 4.618, -10.343], [4.362, 1.546, -10.34], [1.836, 1.539, -10.31], [1.244, 4.619, -10.315], [4.617, 3.082, -9.268], [4.618, 6.158, -9.273], [1.542, 3.082, -9.255], [1.538, -0.0, -9.254], [3.081, 3.11, -8.169], [6.156, 3.055, -8.17], [3.08, 6.131, -8.171], [6.155, 0.03, -8.171], [3.079, 1.541, -7.096], [6.157, 4.621, -7.095], [6.152, 1.542, -7.065], [3.084, 4.621, -7.063], [1.544, 1.541, -5.992], [1.535, 4.62, -5.992], [4.61, 1.541, -5.989], [4.625, 4.619, -5.988], [1.539, 0.001, -4.9], [1.539, 3.08, -4.9], [4.618, 0.001, -4.898], [4.618, 3.08, -4.898], [3.079, 3.079, -3.81], [3.079, 0.0, -3.81], [6.157, 3.079, -3.81], [6.157, 0.0, -3.81], [3.079, 4.618, -2.721], [3.079, 1.539, -2.721], [6.157, 4.618, -2.721], [6.157, 1.539, -2.721], [4.618, 1.539, -1.633], [4.618, 4.618, -1.633], [1.539, 1.539, -1.633], [1.539, 4.618, -1.633], [4.618, 3.079, -0.544], [4.618, 0.0, -0.544], [1.539, 3.079, -0.544], [1.539, 0.0, -0.544], [0.0, 0.0, 0.544], [0.0, 3.079, 0.544], [3.079, 0.0, 0.544], [3.079, 3.079, 0.544], [0.0, 1.539, 1.633], [0.0, 4.618, 1.633], [3.079, 1.539, 1.633], [3.079, 4.618, 1.633], [1.539, 4.618, 2.721], [1.539, 1.539, 2.721], [4.618, 4.618, 2.721], [4.618, 1.539, 2.721], [1.539, 0.0, 3.81], [1.539, 3.079, 3.81], [4.618, 0.0, 3.81], [4.618, 3.079, 3.81], [3.082, 3.072, 4.899], [3.081, 0.006, 4.899], [6.154, 3.085, 4.9], [6.154, -0.006, 4.9], [3.087, 4.618, 5.971], [6.148, 1.54, 5.972], [6.154, 4.618, 6.004], [3.081, 1.539, 6.003], [1.569, 4.618, 7.065], [1.508, 1.54, 7.064], [4.593, 4.617, 7.089], [4.642, 1.54, 7.089], [1.538, 0.001, 8.143], [1.54, 3.078, 8.145], [4.616, 6.157, 8.194], [4.616, 3.079, 8.19], [0.017, 5.86, 9.227], [3.061, 2.79, 9.228], [3.057, 0.283, 9.227], [0.015, 3.362, 9.228], [0.287, 1.545, 10.794], [2.778, 4.647, 10.795], [5.465, 4.322, 12.672], [3.778, 1.256, 12.728], [6.137, 2.021, 13.36], [3.158, 5.059, 13.376], [2.348, 2.731, 13.94], [0.749, 5.781, 13.986], [5.51, 2.663, 15.633], [3.803, 5.695, 15.662], [6.154, 5.025, 16.323], [2.335, 4.355, 16.97], [0.66, 1.222, 16.99], [5.391, 4.261, 18.602], [3.762, 1.2, 18.655], [3.055, 4.999, 19.291], [6.132, 1.92, 19.291], [2.346, 2.64, 19.924], [0.717, 5.737, 19.983], [5.448, 2.612, 21.594], [3.771, 5.638, 21.615], [6.109, 4.964, 22.266], [2.304, 4.291, 22.92], [0.59, 1.17, 22.962]]}}], "notes_on_the_results": {"notes": ["at electron barriers under 0.02 eV the Fermi level is inside r²SCAN's own conduction band, whose electrons may hold the barrier up", "the search could add or remove atoms at the chemical potentials given, as if from a reservoir, and the interface energy includes what that gained; had the two crystals been their only source, with pure elements left over, the same cells would give 1.80 J/m², or less if those elements reacted in turn"]}, "run_times": ["structure search with the learned potential PET-MAD (108 atoms): 932 s on 16 vCPUs (AMD EPYC).", "r²SCAN relaxation in our DFT code (108 atoms): 63 s on 16 vCPUs (Intel Xeon).", "r²SCAN single point in our DFT code (108 atoms): 296 s on 16 vCPUs (Intel Xeon)."]}